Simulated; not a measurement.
{"formula": "Lu6UO12", "space_group": "R-3", "property": "electronic permittivity and Born charges", "method": {"name": "HSE06 perturbation theory, with the ions held, on the structure from r²SCAN", "program": "dft", "known_error": "In our tests of HSE06 on 19 crystals without moments, the electronic permittivity was typically 2% from the measured one, and at worst 35% too low, but no tested crystal had Pa or a heavier actinide."}, "notes": ["The indices and the reflectance, at normal incidence, hold well below the gap and above the vibrations, and the polarisability is by Clausius and Mossotti's relation. A single permittivity is a mean over directions, and the single index and the reflectance follow from the mean electronic permittivity. The principal indices are listed lowest first, and the birefringence is their spread.", "Tensors have x along a and y in the plane of a and b, and a Born tensor is that of the atom at its site's listed position, with a row for each direction of the field. An element's sites are numbered in the structure's order.", "The structure's stability wasn't tested in HSE06.", "The values leave out spin–orbit coupling.", "The remaining notes are on the crystal's structure and ground state.", "Where empty 5f levels set the gap, that in r²SCAN can be far narrower than a hybrid functional's, and we haven't tested it against measurement.", "With spin–orbit coupling a gap in r²SCAN is usually too narrow, so it needn't be nearer the real one than the gap without."], "structure": {"cell": {"a": 9.786, "c": 9.169}, "sites": [["Lu", "18f", 0.0348, 0.2495, 0.6399], ["U", "3a", 0, 0, 0], ["O", "18f", 0.0281, 0.2178, 0.3955], ["O", "18f", 0.0312, 0.1966, 0.884]], "relaxed_in": "r²SCAN", "starting_structure": "a calculated one from the Materials Project"}, "values": {"electronic_permittivity": 3.97, "refractive_index": 1.99, "principal_refractive_indices": [1.96, 2.009, 2.009], "birefringence": 0.049, "reflectance_below_the_gap": 0.11, "electronic_polarisability_Å3_per_formula_unit": 30.1, "electronic_permittivity_tensor": [[4.04, 0, 0], [0, 4.04, 0], [0, 0, 3.84]], "born_charges_e": [{"site": "Lu", "mean": 3.76, "tensor": [[3.83, 0.3, -0.3], [0.19, 3.7, -0.26], [-0.4, 0.2, 3.75]]}, {"site": "U", "mean": 5.98, "tensor": [[6.5, -0.21, 0], [0.21, 6.5, 0], [0, 0, 4.92]]}, {"site": "O1", "mean": -2.45, "tensor": [[-2.68, -0.29, -0.1], [-0.21, -2.43, 0.16], [-0.02, -0.03, -2.25]]}, {"site": "O2", "mean": -2.3, "tensor": [[-1.81, 0.77, -0.34], [0.73, -2.77, 0.92], [-0.37, 0.92, -2.32]]}]}, "ground_state": {"method": "r²SCAN", "program": "dft", "energy_above_hull_meV_per_atom": 0, "magnetic_order": "none"}, "run_times": {"this_property": ["HSE06 single point (19 atoms, 3×3×3 k-mesh): 65 s on 16 vCPUs (AMD EPYC).", "HSE06 DFPT permittivity and Born charges with their ground state (19 atoms, 3×3×3 k-mesh): 8.5 min on 16 vCPUs (AMD EPYC).", "Together these used 2.6 vCPU-hours."]}}